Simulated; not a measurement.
{"case": "Mg in place of Ga at the interface of Pd(001) on GaN(0001)", "method": "The results below are calculated by density functional theory, and not measured. Each follows the name of its functional. The learned potential PET-MAD relaxed 103 starting structures. From its lowest and displacements of the best, r²SCAN in our DFT code (PAW, 500 eV, Gaussian smearing of 0.1 eV) relaxed 21 to 0.02 eV/Å on a shifted 4×2 k-mesh, and gave the listed sites' values on 7×4. The slab has a dipole correction. Its two ends are held, at the distance that PET-MAD's relaxation or else the clean cell gave, unless r²SCAN's stress across it was over 0.3 GPa and so reset that. HSE06, also in our DFT code, ran on the whole cell at r²SCAN's structures. Its value is its difference from r²SCAN on 2×2, added to r²SCAN's. Taking that on 2×2 with another shift instead moves the energies and shifts that are given by up to 0.06 eV. For 4 of HSE06's sites our DFT code warned that a state with a gap or unpaired electrons might lie lower, which wasn't pursued. Band edges are the bulk crystal's in the same functional, placed in the cell by the potential at its atoms. For the lower density, only each region's lowest site, and any undistorted rival of a distorted one, were relaxed again by r²SCAN in a wider cell, with spin where they had it and values on 3×3. The meshes leave a change of under about 0.03 eV between the densities unresolved. A site has spin only where a moment is given. Nothing has spin–orbit coupling.", "check_against_measurements": "Too few measurements were found to check this method on compounds: r²SCAN missed 5 measured shifts of the barrier, all but one by hydrogen at an unknown density, by 0.06 eV (root mean square), against 0.14 eV for guessing no change. At contacts on Si and Ge the same method failed its checks of both segregation energies and shifts. No measurement tested a segregation or partition energy at a contact on a compound, which site is lowest, the barriers themselves, or any value in HSE06 or at the lower density.", "numerical_checks": "In 24 cases at contacts, r²SCAN single points in VASP came within 0.08 eV of our DFT code's for one segregation energy each and any shift, and a finer k-mesh moved those by up to 0.04 eV. A longer search found no lower site for that energy but for a form of Se in Si that only a dense sheet can take. A slab thinner by a fifth moved four dopants' energies at one contact by up to 0.07 eV from the semiconductor's interior and 0.13 eV from the metal's.", "limits": "This is one ordered interface at 0 K, with one dopant atom in each cell. It has no steps, dislocations, vacancies, clusters or second phases, which can dominate a real sample, and nothing tests whether so much of the dopant would dissolve.", "interface": "Calculated figures here are r²SCAN's, unless another method is named. Pd (fcc, space group Fm-3m, with a = 3.91 Å before straining) is laid with its (001) face on GaN(0001), and its [1 1 0] direction along the semiconductor's [−2 1 1 0]. The semiconductor has r²SCAN's own lattice, and the contact is strained to fit it, by +2.5% along that direction and −0.3% across it, with a shear strain of 3.2%. This orientation was picked because it fits a small cell, and needn't be the one in which a real film grows. The GaN ends in a plane of 8 Ga. The next plane has 9 Pd, and the one over it 9 Pd. The bonds from the semiconductor to the contact, up to 1.2 times the sum of the covalent radii, are 21 Ga–Pd of 2.52 to 3.09 Å. The slab has 24 Å of the semiconductor under 15 Å of the contact. The contact's far face is held on the strained crystal's sites, and is bare. The clean slab is calculated without spin, though r²SCAN would give the contact moments of up to 0.4 μB an atom, which the real metal lacks. Hydrogen closes 6 of the 8 bonds of the semiconductor's far face, and lone pairs fill the rest. A thick or doped crystal would screen the semiconductor's polarisation, but this slab doesn't, so an electron's energy falls by 0.035 eV for each Å of depth. The learned potential PET-MAD searched over where the contact begins and how the two lie, with single atoms of Pd added or removed, and r²SCAN relaxed 3 of its lowest structures. The lowest of those was taken. Short anneals with that potential then found no lower arrangement of the same atoms. The search may have missed a lower structure, and kept only abrupt ones, so any mixing or further reaction of the two crystals is left out. The structure wasn't compared with a measured one.", "definitions": "The segregation energy is that of the cell with Mg on the lowest site found at the interface, less that with it on the lowest found in one side's interior, both in place of Ga. It is negative where the dopant prefers the interface, which reaches from about 3.9 Å under the boundary to 4.0 Å over it. The boundary is the height at which GaN, below, meets Pd. The energies in sites count from that lowest site at the interface. Every cell is neutral and has one dopant, so in an interior too the dopants form a sheet. Its carriers can pass to the other side, 1 to 2 nm away, so that reference isn't a bulk crystal's at a set Fermi level. The shift is the doped cell's barrier for electrons less the clean cell's, from the electrostatic potential at the deep atoms of each side, so that it includes any band bending in the first 1 to 2 nm. The barrier for holes changes by as much the other way. A barrier lies between the Fermi level and a band edge of bulk GaN, and is negative where the Fermi level is in that band. It wasn't tried in place of N or Pd or as an interstitial, where it may lie lower.", "warnings": ["HSE06 had a coarse k-mesh here, on which other contacts' shifts were up to about 0.1 eV off.", "Inside GaN the dopant trades some charge with Pd, which lowers that reference by an amount that depends on its depth and density.", "Some of these results are doubtful; see the notes after them."], "dopant_density_in_1e14_per_cm2": 1.42, "segregation_energy_eV": {"from the interior of GaN": {"r2SCAN": -0.89, "HSE06": -1.12}}, "electron_barrier_shift_eV": {"r2SCAN": 0.14, "HSE06": 0.17}, "lowest_site_at_the_interface": {"relaxed_in": "r2SCAN", "place": "the first atomic layer of GaN", "sort": "in place of Ga", "height_over_the_boundary_A": -1.0, "neighbours": "3 N at 2.03 to 2.05 Å and 4 Pd at 2.86 to 2.94 Å", "replaces_atom": 142}, "barriers_eV": {"r2SCAN": {"clean": {"for electrons": 1.34, "for holes": 1.01}, "doped": {"for electrons": 1.48, "for holes": 0.87}}, "HSE06": {"clean": {"for electrons": 1.81, "for holes": 1.38}, "doped": {"for electrons": 1.98, "for holes": 1.21}}}, "at_a_lower_density_in_r2SCAN": {"dopant_density_in_1e14_per_cm2": 0.71, "segregation_energy_eV": {"from the interior of GaN": -0.52}, "electron_barrier_shift_eV": 0.06, "neighbours_at_the_interface": "3 N at 2.05 Å and 4 Pd at 2.86 to 2.96 Å"}, "sites": [{"relaxed_in": "r2SCAN", "place": "the interior of GaN", "sort": "in place of Ga", "height_over_the_boundary_A": -14.1, "neighbours": "4 N at 2.03 to 2.05 Å", "replaces_atom": 71, "counts_as_the_interface": false, "energy_eV": {"r2SCAN": 0.89, "HSE06": 1.12}, "raises_the_upper_ends_levels_against_the_lowers_by_eV": {"r2SCAN": -1.59}}, {"relaxed_in": "r2SCAN", "place": "the fifth atomic layer of GaN", "sort": "in place of Ga", "height_over_the_boundary_A": -6.3, "neighbours": "4 N at 2.01 to 2.08 Å", "replaces_atom": 151, "counts_as_the_interface": false, "energy_eV": {"r2SCAN": 0.5}, "raises_the_upper_ends_levels_against_the_lowers_by_eV": {"r2SCAN": -0.99}}, {"relaxed_in": "r2SCAN", "place": "the third atomic layer of GaN", "sort": "in place of Ga", "height_over_the_boundary_A": -3.6, "neighbours": "4 N at 2.01 to 2.20 Å", "replaces_atom": 119, "counts_as_the_interface": true, "energy_eV": {"r2SCAN": 0.11, "HSE06": 0.14}, "electron_barrier_shift_eV": {"r2SCAN": 0.48, "HSE06": 0.54}}, {"relaxed_in": "r2SCAN", "place": "the first atomic layer of GaN", "sort": "in place of Ga", "height_over_the_boundary_A": -1.1, "neighbours": "3 N at 2.03 to 2.04 Å and 4 Pd at 2.73 to 3.14 Å", "replaces_atom": 154, "counts_as_the_interface": true, "energy_eV": {"r2SCAN": 0.08}, "electron_barrier_shift_eV": {"r2SCAN": 0.14}}, {"relaxed_in": "r2SCAN", "place": "the first atomic layer of GaN", "sort": "in place of Ga", "height_over_the_boundary_A": -1.1, "neighbours": "3 N at 2.02 to 2.05 Å and 3 Pd at 2.76 to 3.08 Å", "replaces_atom": 136, "counts_as_the_interface": true, "energy_eV": {"r2SCAN": 0.11}, "electron_barrier_shift_eV": {"r2SCAN": 0.13}}, {"relaxed_in": "r2SCAN", "place": "the first atomic layer of GaN", "sort": "in place of Ga", "height_over_the_boundary_A": -1.1, "neighbours": "3 N at 2.03 to 2.04 Å and 4 Pd at 2.80 to 3.00 Å", "replaces_atom": 148, "counts_as_the_interface": true, "energy_eV": {"r2SCAN": 0.02, "HSE06": 0.02}, "electron_barrier_shift_eV": {"r2SCAN": 0.13, "HSE06": 0.17}}, {"relaxed_in": "r2SCAN", "place": "the first atomic layer of GaN", "sort": "in place of Ga", "height_over_the_boundary_A": -1.0, "neighbours": "3 N at 2.03 to 2.05 Å and 4 Pd at 2.86 to 2.94 Å", "replaces_atom": 142, "counts_as_the_interface": true, "energy_eV": {"r2SCAN": 0.0, "HSE06": 0.0}, "electron_barrier_shift_eV": {"r2SCAN": 0.14, "HSE06": 0.17}}], "change_in_an_electrons_potential_energy": {"about": "In r²SCAN, with the dopant on that lowest site: the median over the other atoms in slices of 4 Å, against the deep atoms of GaN.", "height_over_the_boundary_A": [-25, -22, -18, -14, -10, -6, -2, 2, 6, 10, 14, 16], "eV": [0.0, 0.0, 0.0, 0.0, 0.0, 0.0, -0.02, -0.13, -0.14, -0.13, -0.14, -0.14]}, "structures": {"about": "Cartesian positions in Å, both relaxed in r²SCAN. The doped one has the lowest site at the interface, and began from PET-MAD's relaxed structure. Atoms count from 1.", "cell": [[-6.3657, 0.0, 0.0], [3.1829, -11.0258, 0.0], [0.0, 0.0, 55.5548]], "boundary_z": 32.58, "held_atoms": [1, 2, 9, 10, 17, 18, 25, 26, 33, 34, 41, 42, 49, 50, 57, 58, 65, 66, 67, 68, 69, 70, 198, 199, 204, 205, 210, 211, 216, 217, 222, 223, 228, 229, 234, 235, 240, 241, 246, 247], "clean": ["Ga -1.651 -8.303 8.101", "N -3.171 -9.187 7.460", "Ga -1.584 -8.268 13.301", "N -1.573 -8.263 10.058", "Ga -3.173 -9.185 10.696", "N -3.174 -9.185 12.648", "N -1.584 -8.268 15.247", "Ga -3.175 -9.187 15.895", "Ga -3.171 -5.426 8.103", "N 1.604 -6.429 7.519", "Ga -3.174 -5.508 13.301", "N -3.172 -5.521 10.059", "Ga 1.606 -6.434 10.714", "N 1.600 -6.429 12.657", "N -3.175 -5.511 15.247", "Ga 1.600 -6.430 15.895", "Ga -4.698 -2.791 8.101", "N 0.012 -3.673 7.520", "Ga -4.763 -2.756 13.301", "N -4.770 -2.750 10.058", "Ga 0.010 -3.662 10.713", "N 0.009 -3.674 12.657", "N -4.766 -2.755 15.247", "Ga 0.008 -3.673 15.895", "Ga 1.675 -8.303 8.100", "N 0.012 -9.180 7.522", "Ga 1.602 -8.268 13.301", "N 1.594 -8.263 10.057", "Ga 0.010 -9.176 10.714", "N 0.009 -9.187 12.657", "N 1.600 -8.268 15.247", "Ga 0.008 -9.186 15.895", "Ga 0.012 -5.518 8.144", "N -1.581 -6.430 7.519", "Ga 0.009 -5.511 13.305", "N 0.010 -5.507 10.061", "Ga -1.585 -6.434 10.714", "N -1.581 -6.429 12.657", "N 0.008 -5.511 15.249", "Ga -1.584 -6.430 15.895", "Ga -1.644 -2.791 8.101", "N -3.171 -3.669 7.463", "Ga -1.584 -2.756 13.301", "N -1.575 -2.750 10.059", "Ga -3.173 -3.673 10.697", "N -3.174 -3.673 12.649", "N -1.584 -2.755 15.247", "Ga -3.175 -3.674 15.895", "Ga 0.012 -11.021 8.145", "N -4.764 -0.917 7.519", "Ga 0.009 -11.024 13.304", "N 0.010 -11.023 10.062", "Ga -4.772 -0.921 10.714", "N -4.764 -0.916 12.657", "N 0.008 -11.024 15.249", "Ga -4.767 -0.917 15.895", "Ga -3.171 -10.947 8.100", "N -1.578 -0.917 7.519", "Ga -3.174 -11.021 13.301", "N -6.355 -0.004 10.058", "Ga -1.573 -0.921 10.714", "N -1.583 -0.916 12.657", "N -3.175 -11.024 15.247", "Ga -1.583 -0.917 15.895", "H 1.619 -6.418 6.500", "H 0.011 -3.691 6.502", "H 0.011 -9.200 6.503", "H -1.595 -6.419 6.500", "H -4.747 -0.907 6.501", "H -1.595 -0.907 6.501", "Ga -1.585 -8.269 18.488", "N -3.176 -9.187 17.840", "Ga -1.587 -8.270 23.672", "N -1.586 -8.269 20.433", "Ga -3.178 -9.188 21.081", "N -3.179 -9.189 23.026", "Ga -3.176 -5.512 18.488", "N 1.598 -6.431 17.840", "Ga -3.178 -5.513 23.673", "N -3.178 -5.513 20.433", "Ga 1.597 -6.432 21.081", "N 1.596 -6.432 23.026", "Ga -4.768 -2.756 18.488", "N 0.007 -3.674 17.840", "Ga -4.770 -2.757 23.674", "N -4.769 -2.756 20.433", "Ga 0.006 -3.675 21.081", "N 0.004 -3.676 23.026", "Ga 1.598 -8.268 18.488", "N 0.007 -9.187 17.840", "Ga 1.595 -8.270 23.674", "N 1.597 -8.269 20.433", "Ga 0.006 -9.188 21.080", "N 0.005 -9.188 23.025", "Ga 0.007 -5.512 18.487", "N -1.585 -6.431 17.840", "Ga 0.004 -5.513 23.673", "N 0.006 -5.513 20.433", "Ga -1.586 -6.431 21.080", "N -1.587 -6.432 23.025", "Ga -1.585 -2.756 18.488", "N -3.176 -3.674 17.841", "Ga -1.588 -2.757 23.672", "N -1.586 -2.756 20.433", "Ga -3.178 -3.675 21.080", "N -3.179 -3.676 23.026", "Ga 0.007 -11.025 18.487", "N -4.768 -0.918 17.840", "Ga 0.004 -11.026 23.672", "N 0.005 -11.026 20.433", "Ga -4.769 -0.919 21.080", "N -4.770 -0.919 23.026", "Ga -3.176 -11.025 18.488", "N -1.585 -0.918 17.840", "Ga -3.179 -11.026 23.675", "N -3.177 -11.025 20.433", "Ga -1.586 -0.919 21.080", "N -1.587 -0.919 23.026", "Ga -1.583 -8.270 28.875", "N -1.588 -8.270 25.616", "Ga -3.177 -9.188 26.267", "N -3.176 -9.187 28.213", "N -1.572 -8.263 30.833", "Ga -3.195 -9.195 31.464", "Ga -3.177 -5.516 28.865", "N -3.179 -5.514 25.618", "Ga 1.595 -6.431 26.265", "N 1.595 -6.431 28.211", "N -3.171 -5.505 30.819", "Ga 1.585 -6.441 31.477", "Ga -4.774 -2.761 28.853", "N -4.771 -2.758 25.620", "Ga 0.001 -3.675 26.265", "N -0.002 -3.675 28.210", "N -4.773 -2.749 30.799", "Ga 0.002 -3.680 31.515", "Ga 1.589 -8.273 28.848", "N 1.594 -8.271 25.621", "Ga 0.001 -9.191 26.266", "N -0.002 -9.193 28.211", "N 1.596 -8.271 30.784", "Ga 0.023 -9.182 31.583", "Ga -0.002 -5.514 28.856", "N 0.002 -5.514 25.619", "Ga -1.589 -6.435 26.267", "N -1.591 -6.437 28.213", "N 0.009 -5.517 30.797", "Ga -1.576 -6.430 31.560", "Ga -1.590 -2.755 28.868", "N -1.590 -2.757 25.617", "Ga -3.179 -3.677 26.268", "N -3.179 -3.679 28.215", "N -1.579 -2.757 30.817", "Ga -3.187 -3.674 31.514", "Ga 0.005 -11.024 28.876", "N 0.003 -11.026 25.616", "Ga -4.769 -0.919 26.267", "N -4.767 -0.919 28.214", "N 0.017 -11.022 30.832", "Ga -4.788 -0.921 31.478", "Ga -6.368 -0.005 28.847", "N -3.180 -11.027 25.621", "Ga -1.591 -0.920 26.265", "N -1.595 -0.921 28.210", "N -3.184 -11.022 30.786", "Ga -1.578 -0.914 31.561", "Pd 1.801 -9.853 33.587", "Pd -2.600 -10.452 35.563", "Pd -3.825 -0.038 37.519", "Pd -2.052 -8.637 33.638", "Pd -0.114 -9.221 35.594", "Pd 1.839 -9.832 37.515", "Pd 0.381 -7.385 33.591", "Pd -4.011 -8.010 35.554", "Pd -2.058 -8.615 37.516", "Pd 0.058 -1.286 33.605", "Pd -4.365 -1.871 35.570", "Pd -2.408 -2.487 37.518", "Pd -3.832 -0.032 33.640", "Pd -1.880 -0.648 35.591", "Pd 0.071 -1.260 37.513", "Pd -4.871 -3.747 33.615", "Pd -2.947 -4.319 35.577", "Pd -0.991 -4.935 37.515", "Pd -2.424 -2.462 33.631", "Pd -0.463 -3.106 35.576", "Pd -4.882 -3.715 37.511", "Pd -3.452 -6.202 33.625", "Pd -1.529 -6.770 35.588", "Pd 0.424 -7.382 37.515", "Pd -1.019 -4.915 33.615", "Pd 0.950 -5.563 35.559", "Pd -3.471 -6.166 37.511", "Pd -1.874 -0.652 39.434", "Pd 0.071 -1.266 41.363", "Pd -4.347 -1.881 43.294", "Pd -2.399 -2.497 45.216", "Pd -0.452 -3.114 47.128", "Pd -4.872 -3.726 49.055", "Pd -2.584 -10.451 39.438", "Pd -3.818 -0.041 41.363", "Pd -1.871 -0.657 43.293", "Pd 0.076 -1.272 45.216", "Pd -4.342 -1.889 47.128", "Pd -2.397 -2.501 49.055", "Pd -0.107 -9.225 39.434", "Pd 1.839 -9.841 41.363", "Pd -2.579 -10.457 43.294", "Pd -3.813 -0.047 45.216", "Pd -1.866 -0.663 47.128", "Pd 0.079 -1.276 49.055", "Pd -0.458 -3.104 39.434", "Pd -4.880 -3.716 41.364", "Pd -2.933 -4.331 43.294", "Pd -0.985 -4.948 45.216", "Pd 0.963 -5.564 47.128", "Pd -3.458 -6.176 49.055", "Pd -4.353 -1.876 39.437", "Pd -2.403 -2.492 41.363", "Pd -0.456 -3.107 43.293", "Pd -4.875 -3.722 45.216", "Pd -2.927 -4.339 47.128", "Pd -0.982 -4.951 49.055", "Pd 0.956 -5.554 39.437", "Pd -3.465 -6.166 41.364", "Pd -1.518 -6.781 43.294", "Pd 0.430 -7.398 45.216", "Pd -3.988 -8.014 47.128", "Pd -2.043 -8.627 49.055", "Pd -2.939 -4.325 39.434", "Pd -0.990 -4.941 41.363", "Pd 0.958 -5.557 43.294", "Pd -3.460 -6.173 45.217", "Pd -1.513 -6.789 47.128", "Pd 0.433 -7.402 49.055", "Pd -3.997 -8.002 39.439", "Pd -2.049 -8.616 41.364", "Pd -0.103 -9.232 43.293", "Pd 1.844 -9.848 45.216", "Pd -2.574 -10.464 47.128", "Pd -3.811 -0.051 49.055", "Pd -1.524 -6.774 39.433", "Pd 0.425 -7.391 41.363", "Pd -3.993 -8.007 43.294", "Pd -2.045 -8.623 45.217", "Pd -0.098 -9.239 47.128", "Pd 1.847 -9.852 49.055"], "doped": ["Ga -1.651 -8.303 8.073", "N -3.171 -9.187 7.432", "Ga -1.590 -8.266 13.276", "N -1.575 -8.261 10.031", "Ga -3.176 -9.183 10.669", "N -3.179 -9.183 12.622", "N -1.593 -8.264 15.222", "Ga -3.184 -9.183 15.871", "Ga -3.171 -5.426 8.075", "N 1.604 -6.429 7.490", "Ga -3.180 -5.506 13.275", "N -3.175 -5.519 10.032", "Ga 1.603 -6.432 10.687", "N 1.594 -6.426 12.631", "N -3.184 -5.507 15.222", "Ga 1.591 -6.427 15.871", "Ga -4.698 -2.791 8.073", "N 0.012 -3.673 7.492", "Ga -4.769 -2.753 13.276", "N -4.772 -2.748 10.031", "Ga 0.007 -3.660 10.686", "N 0.004 -3.671 12.631", "N -4.775 -2.751 15.222", "Ga -0.001 -3.670 15.871", "Ga 1.675 -8.303 8.072", "N 0.012 -9.180 7.493", "Ga 1.596 -8.266 13.276", "N 1.591 -8.261 10.030", "Ga 0.008 -9.174 10.687", "N 0.004 -9.185 12.631", "N 1.591 -8.264 15.222", "Ga -0.001 -9.182 15.871", "Ga 0.012 -5.518 8.115", "N -1.581 -6.430 7.490", "Ga 0.003 -5.508 13.279", "N 0.008 -5.506 10.033", "Ga -1.588 -6.432 10.687", "N -1.587 -6.426 12.631", "N -0.001 -5.508 15.225", "Ga -1.593 -6.427 15.871", "Ga -1.644 -2.791 8.073", "N -3.171 -3.669 7.435", "Ga -1.590 -2.753 13.276", "N -1.578 -2.748 10.031", "Ga -3.175 -3.672 10.670", "N -3.179 -3.670 12.623", "N -1.592 -2.751 15.222", "Ga -3.184 -3.670 15.871", "Ga 0.012 -11.021 8.117", "N -4.764 -0.917 7.491", "Ga 0.003 -11.021 13.279", "N 0.008 -11.022 10.035", "Ga -4.775 -0.919 10.687", "N -4.770 -0.914 12.631", "N -0.001 -11.020 15.224", "Ga -4.776 -0.914 15.871", "Ga -3.171 -10.947 8.072", "N -1.578 -0.917 7.491", "Ga -3.180 -11.018 13.276", "N -6.358 -0.003 10.030", "Ga -1.576 -0.919 10.687", "N -1.589 -0.913 12.631", "N -3.184 -11.020 15.222", "Ga -1.592 -0.914 15.871", "H 1.619 -6.418 6.472", "H 0.011 -3.691 6.473", "H 0.011 -9.200 6.475", "H -1.595 -6.419 6.472", "H -4.747 -0.907 6.472", "H -1.595 -0.907 6.473", "Ga -1.597 -8.264 18.465", "N -3.188 -9.183 17.817", "Ga -1.604 -8.264 23.655", "N -1.601 -8.264 20.411", "Ga -3.193 -9.182 21.061", "N -3.197 -9.181 23.007", "Ga -3.188 -5.507 18.465", "N 1.587 -6.426 17.817", "Ga -3.196 -5.507 23.652", "N -3.192 -5.507 20.411", "Ga 1.582 -6.426 21.060", "N 1.578 -6.427 23.006", "Ga -4.780 -2.751 18.465", "N -0.005 -3.670 17.817", "Ga -4.788 -2.750 23.652", "N -4.784 -2.750 20.411", "Ga -0.009 -3.669 21.059", "N -0.013 -3.669 23.005", "Ga 1.586 -8.264 18.465", "N -0.005 -9.182 17.817", "Ga 1.576 -8.264 23.657", "N 1.582 -8.264 20.411", "Ga -0.010 -9.182 21.059", "N -0.013 -9.182 23.005", "Ga -0.005 -5.507 18.465", "N -1.597 -6.426 17.817", "Ga -0.014 -5.507 23.652", "N -0.009 -5.507 20.411", "Ga -1.601 -6.426 21.059", "N -1.605 -6.426 23.005", "Ga -1.597 -2.751 18.465", "N -3.188 -3.670 17.817", "Ga -1.606 -2.750 23.650", "N -1.601 -2.750 20.411", "Ga -3.193 -3.669 21.058", "N -3.197 -3.670 23.004", "Ga -0.005 -11.020 18.465", "N -4.779 -0.913 17.817", "Ga -0.014 -11.018 23.654", "N -0.009 -11.020 20.411", "Ga -4.784 -0.913 21.059", "N -4.787 -0.913 23.005", "Ga -3.188 -11.020 18.465", "N -1.596 -0.913 17.817", "Ga -3.197 -11.020 23.653", "N -3.192 -11.019 20.412", "Ga -1.601 -0.913 21.059", "N -1.605 -0.912 23.005", "Ga -1.619 -8.256 28.871", "N -1.607 -8.264 25.601", "Ga -3.199 -9.181 26.248", "N -3.201 -9.182 28.189", "N -1.663 -8.207 30.810", "Ga -3.228 -9.161 31.410", "Ga -3.203 -5.505 28.844", "N -3.200 -5.506 25.597", "Ga 1.574 -6.424 26.245", "N 1.571 -6.418 28.189", "N -3.203 -5.458 30.804", "Ga 1.573 -6.435 31.437", "Ga -4.800 -2.754 28.828", "N -4.791 -2.751 25.600", "Ga -0.020 -3.669 26.242", "N -0.025 -3.671 28.189", "N -4.814 -2.756 30.780", "Ga -0.017 -3.688 31.491", "Ga 1.572 -8.260 28.846", "N 1.571 -8.265 25.605", "Ga -0.021 -9.184 26.264", "N -0.028 -9.187 28.214", "N 1.611 -8.222 30.762", "Mg -0.016 -9.190 31.501", "Ga -0.025 -5.508 28.832", "N -0.019 -5.507 25.598", "Ga -1.611 -6.427 26.247", "N -1.616 -6.424 28.194", "N -0.016 -5.514 30.782", "Ga -1.619 -6.416 31.496", "Ga -1.610 -2.747 28.844", "N -1.610 -2.750 25.596", "Ga -3.199 -3.670 26.246", "N -3.201 -3.667 28.196", "N -1.585 -2.764 30.801", "Ga -3.211 -3.642 31.474", "Ga -0.018 -11.032 28.868", "N -0.018 -11.017 25.600", "Ga -4.791 -0.912 26.246", "N -4.795 -0.915 28.192", "N -0.008 -11.118 30.802", "Ga -4.810 -0.921 31.430", "Ga -6.392 0.005 28.822", "N -3.200 -11.020 25.598", "Ga -1.611 -0.913 26.243", "N -1.614 -0.917 28.187", "N -3.209 -11.012 30.770", "Ga -1.600 -0.917 31.514", "Pd 1.884 -9.867 33.612", "Pd -2.525 -10.467 35.547", "Pd -3.775 -0.051 37.502", "Pd -1.991 -8.641 33.605", "Pd -0.059 -9.239 35.560", "Pd 1.889 -9.845 37.494", "Pd 0.460 -7.349 33.632", "Pd -3.950 -8.015 35.550", "Pd -2.006 -8.630 37.500", "Pd 0.099 -1.293 33.583", "Pd -4.313 -1.895 35.562", "Pd -2.360 -2.500 37.508", "Pd -3.764 -0.089 33.616", "Pd -1.825 -0.670 35.578", "Pd 0.118 -1.270 37.500", "Pd -4.832 -3.752 33.598", "Pd -2.891 -4.334 35.564", "Pd -0.947 -4.945 37.508", "Pd -2.365 -2.499 33.610", "Pd -0.415 -3.115 35.565", "Pd -4.835 -3.722 37.505", "Pd -3.398 -6.204 33.600", "Pd -1.480 -6.782 35.576", "Pd 0.471 -7.397 37.496", "Pd -0.961 -4.938 33.600", "Pd 1.006 -5.548 35.574", "Pd -3.420 -6.178 37.504", "Pd -1.834 -0.658 39.421", "Pd 0.102 -1.272 41.355", "Pd -4.327 -1.887 43.289", "Pd -2.390 -2.501 45.213", "Pd -0.452 -3.114 47.128", "Pd -4.872 -3.726 49.055", "Pd -2.543 -10.462 39.426", "Pd -3.786 -0.049 41.355", "Pd -1.851 -0.662 43.288", "Pd 0.086 -1.275 45.214", "Pd -4.342 -1.889 47.128", "Pd -2.397 -2.501 49.055", "Pd -0.067 -9.236 39.421", "Pd 1.870 -9.848 41.355", "Pd -2.559 -10.463 43.290", "Pd -3.804 -0.050 45.214", "Pd -1.866 -0.663 47.128", "Pd 0.079 -1.276 49.055", "Pd -0.420 -3.111 39.428", "Pd -4.849 -3.725 41.356", "Pd -2.913 -4.338 43.288", "Pd -0.976 -4.950 45.213", "Pd 0.963 -5.564 47.128", "Pd -3.458 -6.176 49.055", "Pd -4.312 -1.886 39.426", "Pd -2.373 -2.498 41.355", "Pd -0.437 -3.112 43.287", "Pd -4.866 -3.726 45.213", "Pd -2.927 -4.339 47.128", "Pd -0.982 -4.951 49.055", "Pd 0.995 -5.565 39.424", "Pd -3.436 -6.178 41.355", "Pd -1.500 -6.788 43.288", "Pd 0.438 -7.401 45.214", "Pd -3.988 -8.014 47.128", "Pd -2.043 -8.627 49.055", "Pd -2.899 -4.337 39.429", "Pd -0.959 -4.951 41.355", "Pd 0.977 -5.563 43.288", "Pd -3.452 -6.176 45.214", "Pd -1.513 -6.789 47.128", "Pd 0.433 -7.402 49.055", "Pd -3.957 -8.016 39.424", "Pd -2.019 -8.627 41.356", "Pd -0.084 -9.238 43.289", "Pd 1.854 -9.851 45.214", "Pd -2.573 -10.464 47.128", "Pd -3.811 -0.051 49.055", "Pd -1.483 -6.788 39.423", "Pd 0.454 -7.401 41.355", "Pd -3.974 -8.013 43.289", "Pd -2.037 -8.626 45.214", "Pd -0.098 -9.239 47.128", "Pd 1.847 -9.852 49.055"]}, "notes_on_the_results": {"warnings": ["The clean cell has a built-in field, so its band edges are followed to the boundary, and in r²SCAN its barriers change by 0.03 eV for each Å by which that is placed differently.", "In r²SCAN a site about halfway to the interior of GaN differs from the like site there by −0.39 eV, so that reference depends on its depth or its neighbours.", "In r²SCAN the segregation energy from GaN changes by +0.37 eV at the lower density, so the main value isn't a lone dopant's."]}, "run_times": ["r²SCAN relaxation in our DFT code, 22 runs (247 atoms): 1,081 to 3,367 s each on 16 vCPUs (AMD EPYC, Intel Xeon).", "search of the dopant's sites with the learned potential PET-MAD (247 atoms): 655 s on 16 vCPUs (AMD EPYC).", "run in our DFT code that needed a larger machine (247 atoms): 862 s on 16 vCPUs (AMD EPYC).", "r²SCAN relaxation in our DFT code (247 atoms): 455 s on 32 vCPUs (AMD EPYC).", "r²SCAN single point in our DFT code, 11 runs (247 atoms): 785 to 1,929 s each on 32 vCPUs (AMD EPYC).", "HSE06 single point in our DFT code, 10 runs (247 atoms): 415 to 828 s each on 60 vCPUs (AMD EPYC, Intel Xeon).", "r²SCAN single point in our DFT code, 10 runs (247 atoms): 270 to 729 s each on 16 vCPUs (AMD EPYC).", "run in our DFT code that needed a larger machine (247 atoms): 668 s on 60 vCPUs (AMD EPYC).", "r²SCAN relaxation in our DFT code, 3 runs (494 atoms): 447 to 2,560 s each on 60 vCPUs (AMD EPYC, Intel Xeon).", "r²SCAN single point in our DFT code, 3 runs (494 atoms): 598 to 2,767 s each on 60 vCPUs (AMD EPYC, Intel Xeon).", "r²SCAN band edges of a bulk crystal in our DFT code, 2 runs (4 atoms): 7 to 9 s each on 16 vCPUs (AMD EPYC).", "HSE06 band edges of a bulk crystal in our DFT code (4 atoms): 11 s on 16 vCPUs (AMD EPYC)."]}